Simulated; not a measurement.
{"formula": "Ti3Ni3Pd", "space_group": "P6_3/m", "property": "optical response and colour of a metal", "method": {"name": "r²SCAN", "program": "dft", "known_error": "In our tests on 21 metals, its reflectance near 633 nm missed the measured one by 4 percentage points in the median, but by 19 to 28 in copper, TiN and AuAl₂, and in an earlier test by 38 in VN."}, "notes": ["The spectrum is that of independent particles, without local fields or spin–orbit coupling. The free electrons' damping isn't calculated, but taken as 0.1 eV. The transitions between bands are smeared by 0.1 eV, and their lifetimes, which would smooth peaks and dips, are left out.", "A reflectance is a flat surface's at normal incidence, and the colour is that of its mirror reflection in daylight. They and ε are means over polarisations. The film is free-standing and has that mean ε, and the sunlight is AM1.5G. The sphere is far smaller than the wavelength, and a value for a range is a mean over photon energy.", "The lowest plasmon is taken as the first energy at which ε₁ rises through zero with an ε₂ under 2, or under 5 if that zero is sharp. The strongest peak of energy loss can lie far higher. Over 8 eV ε₁ often grazes zero, so the plasmon can be many eV wide, and another zero could have counted. Its energy hasn't been tested against measurement."], "values": {"unscreened_plasma_energy_of_free_electrons_eV": 2.12, "least_unscreened_plasma_energy_over_polarisations_eV": 2.07, "polarisation_of_plasmon_and_onset": "none, as they are those of the mean ε", "lowest_plasmon_eV": 12.71, "interband_onset_eV": null, "reflectance_percent": {"450 nm": 59, "550 nm": 56, "633 nm": 55, "650 nm": 55}, "permittivity_at_633_nm": {"ε1": 8.9, "ε2": 28}, "interband_ε2": {"0.5 eV": 59, "0.75 eV": 49, "1 eV": 34, "1.25 eV": 26, "1.5 eV": 28, "2 eV": 28, "3 eV": 21, "5 eV": 9.9}, "colour_CIELAB": {"L*": 80, "a*": 0, "b*": -3, "C*": 3}, "sunlight_absorbed_by_an_opaque_piece_percent": 43, "daylight_through_a_10_nm_film_percent": 15, "width_of_hyperbolic_range_eV": 0.0, "absorption_of_a_small_sphere_in_water_um2_per_um3": {"400 to 700 nm": 9.8, "700 to 1350 nm": 4.0}, "mean_interband_ε2_from_800_to_2500_nm": 37}, "structure": {"cell": {"a": 7.084, "c": 4.349}, "sites": [["Ti", "6h", 0.429, 0.0873, 0.25], ["Ni", "6h", 0.0395, 0.8179, 0.25], ["Pd", "2c", "1/3", "2/3", 0.25]], "relaxed_in": "r²SCAN", "starting_structure": "a calculated one from the Alexandria database"}, "ground_state": {"method": "r²SCAN", "program": "dft", "energy_above_hull_meV_per_atom": 86, "magnetic_order": "none"}, "notes_on_the_results": {"notes": ["The free electrons' plasma energy is 2.12 eV (2.1 across c and 2.2 along c). The mean ε₁ first rises through zero at 0.52 eV, but with an ε₂ of 59 that is too damped to count as a plasmon. The lowest zero that is sharp, or has little loss, is the plasmon at 12.71 eV.", "The mean ε₂ of the transitions between bands is already over 1 at 0.3 eV, the lowest energy that is looked at, so no onset is given. A clear window, in which it stays under 1 just above the plasmon, is looked for only where the plasmon lies under 5 eV.", "At 633 nm, depending on the polarisation, it reflects 57% across c and 51% along c, a contrast of 6 points.", "The absorption of a small sphere of it in water has no strong, clear peak between 0.5 and 5 eV, but rises to 52 μm² per μm³ by 5 eV. The sphere's plasmon needs ε₁ near −3.5 and a small ε₂.", "From 2.98 eV to 3.81 eV, ε₁ is negative for one polarisation and positive for another, and that is the widest of several such stretches. But to count as hyperbolic it has to be larger in size than ε₂ in both, and no such range is 0.05 eV wide. Within that stretch it comes nearest at 3.56 eV, where ε is −6.4 + 16i across c and 3.7 + 15i along c."]}, "run_times": {"this_property": ["r²SCAN single point with independent-particle optics (14 atoms, 360 k-points, 240 bands, k·p interpolation between the k-points): 3.5 min on 4 vCPUs (Intel Xeon)."]}}